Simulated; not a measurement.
{"formula": "Na3Sc(PO4)2", "space_group": "C2/m", "property": "relaxed structure and formation energy", "method": {"name": "r²SCAN", "program": "dft", "known_error": "On oxides and halides in our tests, it missed measured formation enthalpies by 0.07 eV per atom and volumes by 1% on average. Its competing phases and elements may have used any of our builds. Put on one zero, their energies agreed within 0.13 meV per atom in nine of ten, but about one magnetic run in fifty ended in another state."}, "notes": ["A learned potential took the relaxation's first steps, and DFT finished it. No distortion of lower symmetry was looked for, except any that an order of spins or orbitals brings, so the crystal may be unstable against one.", "The hull is built from a list of measured and predicted phases of these elements, in the same method. Most of those were relaxed by a learned potential and then loosely by DFT, which in a few left the potential's cell as it was.", "In our tests the cohesive energies of 22 transition metals missed by 0.4 eV per atom on average, and a compound carries its elements' errors in proportion.", "A label such as Na1 counts that element's sites, in the structure's order.", "The formation energy is relative to bcc Na, hcp Sc (ferromagnetic in r²SCAN, unlike the real metal; the moments lower that metal by about 40 meV per Sc atom), black P (measured enthalpies usually start from red P or else from white P, which lies higher) and O₂ molecules.", "The gap in r²SCAN is typically 20 to 30% too narrow, by our tests."], "structure": {"cell": {"a": 8.644, "b": 5.449, "c": 6.997, "beta": 90.63}, "sites": [["Na", "2a", 0, 0, 0], ["Na", "4i", 0.311, 0, 0.7729], ["Sc", "2c", 0, 0, 0.5], ["P", "4i", 0.3462, 0, 0.2731], ["O", "4i", 0.2345, 0, 0.4432], ["O", "4i", 0.2565, 0, 0.0872], ["O", "8j", 0.0472, 0.2692, 0.7133]], "relaxed_in": "r²SCAN", "before_relaxation": {"source": "a calculated one, made by putting other elements into a structure from the Materials Project or the Crystallography Open Database and relaxing it with the learned potential PET-OMat", "space_group": "C2/m", "cell": {"a": 8.777, "b": 5.516, "c": 7.087, "beta": 90.4}, "sites": [["Na", "2a", 0, 0, 0], ["Na", "4i", 0.3132, 0, 0.7699], ["Sc", "2c", 0, 0, 0.5], ["P", "4i", 0.3453, 0, 0.2725], ["O", "4i", 0.2314, 0, 0.4395], ["O", "4i", 0.2591, 0, 0.0858], ["O", "8j", 0.0487, 0.2701, 0.7114]]}}, "values": {"formation_energy_eV_per_atom": -2.746, "energy_above_hull_meV_per_atom": 0, "cohesive_energy_eV_per_atom": 5.37, "band_gap_eV": 4.85, "gap_is_direct": true, "least_direct_gap_eV": 4.85, "density_g_per_cm3": 3.06, "volume_Å3_per_atom": 11.77, "magnetic_order": "none", "dimensions_of_bonding": 3, "is_polar": false, "nearest_neighbours_Å": {"P–O": 1.51, "Sc–O": 2.07, "Na–O": 2.25}, "neighbours": {"Na1": "6 O (2 at 2.29 and 4 at 2.52 Å) [NaO₆ octahedron, angles 71 to 109°]", "Na2": "8 O (4 at 2.25 to 2.44 and 4 at 2.74 to 2.96 Å) [2 more O at 3.14 Å]", "Sc": "6 O (2 at 2.07 and 4 at 2.13 Å) [ScO₆ octahedron]", "P": "4 O (1 at 1.51, 1 at 1.54 and 2 at 1.56 Å)", "O1": "1 P at 1.54 Å, 1 Sc at 2.07 Å (P–O–Sc 140°) and 1 Na at 2.39 Å", "O2": "1 P at 1.51 Å and 4 Na (1 at 2.25, 1 at 2.29 and 2 at 2.96 Å)", "O3": "1 P at 1.56 Å, 1 Sc at 2.13 Å (P–O–Sc 135°) and 3 Na (1 at 2.44, 1 at 2.52 and 1 at 2.74 Å)"}, "shortest_distances_of_other_pairs_Å": {"Na–P": 2.98, "Na–Na": 3.14, "Na–Sc": 3.28}, "lowest_mixture_of_other_formulas": [{"formula": "Na3Sc2(PO4)3", "space_group": "Cc", "share_of_atoms": 0.714, "formation_energy_eV_per_atom": -2.879, "structure_is_from": "the Materials Project"}, {"formula": "Na3PO4", "space_group": "P-42_1c", "share_of_atoms": 0.286, "formation_energy_eV_per_atom": -2.371, "structure_is_from": "the Materials Project"}], "energy_above_that_mixture_meV_per_atom": -13}, "notes_on_the_results": {"notes": ["Through its 6 O, Na1 shares faces with 2 Na, edges with 4 Na and 2 Sc, and corners with 6 P. Through its 8 O, Na2 shares faces with 1 Na and 1 Sc, edges with 4 Na and 3 P, and corners with 6 Na, 2 Sc and 2 P. Through its 6 O, Sc shares faces with 2 Na, edges with 2 Na, and corners with 4 Na and 6 P. Through its 4 O, P shares edges with 3 Na, and corners with 5 Na and 3 Sc.", "Another structure of this formula, one built by analogy with a form of Na₃FeP₂O₈, in space group C2/c, lies 2 meV per atom below the crystal, which counts as a tie, and has nearly the same volume.", "No moments survive from a start with parallel spins.", "The band gap is direct, at the zone-boundary point k = (1, 0, 0). Here k is in the reciprocal axes of the conventional cell."]}, "run_times": {"relaxation_and_ground_state": ["The learned potential PET-MAD, first guess at the structure, which DFT may not use (14 atoms): 12 s on 4 vCPUs (AMD EPYC).", "r²SCAN single point, 2 runs (14 atoms): 16 s (64 k-points, spin-polarised) and 21 s (240 k-points) on 4 vCPUs (Intel Xeon).", "r²SCAN relaxation (14 atoms, 64 k-points, 5 steps): 7 s on 16 vCPUs (Intel Xeon).", "r²SCAN single point with band energies (14 atoms, 64 k-points, bands at 113 k-points): 10 s on 16 vCPUs (Intel Xeon).", "r²SCAN single point with band energies (14 atoms, 64 k-points, bands at 5 k-points): 11 s on 4 vCPUs (Intel Xeon).", "Together these used 8.5 vCPU-minutes."]}}